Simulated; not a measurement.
{"title": "The residual resistivity of Al (fcc) with F on sites of Al, 5.8 for each 100 of all its sites", "composition, at.%": {"Al": 94.2, "F": 5.8}, "the perfect crystal": "Al (fcc), Fm-3m (225)", "series": ["The residual resistivity of Al (fcc) with F on sites of Al", "The residual resistivity of Al (fcc) with defects, about 6 for each 100 of all the crystal's sites", "The residual resistivity of metals with F on sites of the host, about 6 for each 100 of all the crystal's sites"], "method": "The Kubo–Greenwood formula, summed by our own script on the levels and velocities of plane-wave PAW DFT in VASP 6.6.1, in r²SCAN, PBEsol and LDA, all on structures that PBEsol relaxed at 520 eV on 2×2×2 k-points. Each method has one self-consistent run on each cell, on 8 other inequivalent k-points, at 400 eV, with a Gaussian smearing of 0.1 eV and the PBE PAW datasets F and Al. The runs have no spin, and no moments were tried. A periodic cell conducts perfectly by itself, so each one's conductivity, as a mean over directions, was summed with an added scattering rate η of 0.1 to 0.5 eV (a Lorentzian's half width), and fitted to 1/(ρ + aη) + cη. The result is the cells' mean ρ, and the extrapolation is our own. The atoms are at rest, so it leaves out phonons, as well as grain boundaries, surfaces, spin–orbit coupling and localisation beyond the cell.", "structures found by": "Three supercells of different shapes each had 208 Al sites. In each, 12 random Al atoms were replaced by F. Each cell was shaken and relaxed on the learned potential PET-MAD, and PBEsol then relaxed its atoms and its cell. The disorder is frozen in, and wasn't annealed. We didn't calculate whether the crystal would hold so much, or would hold it in this form, so a real film may instead have other defects, clusters or a second phase.", "our tests": "We compared about 680 of our results with about 3 defects for each 100 sites, in PBEsol, with the dilute limit by another method and program, which they needn't match exactly. In hosts with ample carriers, about 530 defects with no spin gave a median of 0.99 times that limit, with four fifths between 0.78 and 1.22 times, and all between 0.3 and 2.5. Another 70 weak scatterers, whose limit is under 5 µΩ·cm, gave 0.8 to 2.3 times, and 34 that were run with spin 0.2 to 1.9. In semimetals and other hosts with few carriers, 46 gave 0.1 to 3.3 times. That leaves out the cases that we call unresolved and ten whose guests lay in another place, and no larger amount was compared. The functionals share these errors, so their spread is no bound on them.", "lab check": "This method narrowly passed its lab check on crystals. r²SCAN (or PBEsol, for three with moments) was off by a factor of 1.32 on average, where our limit for passing is 1.35, against the measured residual resistivities of 21 crystals with 2 to 26% of vacancies or solutes. It gave 0.6 to 1.3 times the measured value, but 3.5 times for one nitride whose perfect crystal is unstable. It put in the right order all ten pairs that differ only in amount, and whose measured values differ by over 20%. None had interstitials or exchanged atoms, and none was of NiAl, TiN, Ru, Mo, Rh or Ir.", "doubts": ["Some of these results are doubtful; see the notes after them."], "results": {"r²SCAN": {"the residual resistivity, in µΩ·cm": 21.3, "the same from each cell alone, µΩ·cm": [22.3, 20.5, 21.0], "the same from η of 0.2 to 0.6 eV, µΩ·cm": 21.8, "the same for the perfect crystal, which should give zero, µΩ·cm": 0.0, "states at the Fermi level, per eV and atom": 0.35, "the perfect crystal's states there": 0.41}, "PBEsol": {"the residual resistivity, in µΩ·cm": 19.3, "the same from each cell alone, µΩ·cm": [20.1, 18.7, 19.1], "the same from η of 0.2 to 0.6 eV, µΩ·cm": 19.7, "the same for the perfect crystal, which should give zero, µΩ·cm": 0.1, "states at the Fermi level, per eV and atom": 0.38, "the perfect crystal's states there": 0.43}, "LDA": {"the residual resistivity, in µΩ·cm": 18.8, "the same from each cell alone, µΩ·cm": [19.6, 18.2, 18.6], "the same from η of 0.2 to 0.6 eV, µΩ·cm": 19.3, "the same for the perfect crystal, which should give zero, µΩ·cm": 0.1, "states at the Fermi level, per eV and atom": 0.38, "the perfect crystal's states there": 0.42}}, "the methods' range, as % of their mean": 13, "the resistivity over the number of defects for each 100 of all the sites, µΩ·cm": {"r²SCAN": 3.7, "PBEsol": 3.3, "LDA": 3.3}, "each element's rough share of the states at the Fermi level within the atoms' spheres, in r²SCAN, %": {"Al": 97, "F": 3}, "the relaxed cells, in PBEsol": {"density, g/cm³": 2.69, "the perfect crystal's density, g/cm³": 2.76, "swelling over the perfect crystal with as many sites, % by volume (unsure by 0.5 points or more)": 0.9, "the largest principal strain of any cell against the perfect crystal, at equal volumes, % (unsure by up to 2 points)": 1.1, "rms move of the atoms from their sites, Å": 0.39, "shortest and typical distance from an atom of the first element to the nearest of the second, Å": {"F–F": [2.32, 3.29], "F–Al": [1.81, 1.93], "Al–Al": [2.6, 2.78]}}, "the first cell": {"vectors, Å": [[4.062, -10.1, 10.127], [4.008, -8.021, -12.072], [14.077, 6.018, 0.015]], "atoms, Å": [["F", 14.96, -4.94, 9.28], ["F", 10.92, -8.95, -5.08], ["F", 13.29, -11.02, 1.13], ["F", 15.09, -9.24, 0.96], ["F", 9.11, -2.94, -7.07], ["F", 12.25, -13.32, 0.75], ["F", 5.25, -9.26, -3.05], ["F", 16.96, -0.82, -4.94], ["F", 2.97, -5.19, 0.91], ["F", 7.19, -1.12, -1.18], ["F", 7.18, -4.88, 3.16], ["F", 9.08, -3.3, 4.86], ["Al", 18.08, -3.99, -9.97], ["Al", 18.08, -6.03, -7.93], ["Al", 18.09, -8.08, -5.97], ["Al", 16.01, -12.07, -4.0], ["Al", 18.1, -10.09, -3.96], ["Al", 20.08, -8.07, -3.92], ["Al", 16.07, -14.12, -1.96], ["Al", 20.13, -10.09, -1.92], ["Al", 12.04, -6.01, -10.05], ["Al", 14.06, -4.01, -10.06], ["Al", 16.06, -1.99, -10.03], ["Al", 9.98, -10.04, -8.0], ["Al", 12.04, -8.09, -8.03], ["Al", 14.06, -6.04, -8.05], ["Al", 16.06, -4.05, -8.01], ["Al", 9.97, -12.05, -5.98], ["Al", 12.04, -10.23, -6.16], ["Al", 14.04, -8.12, -6.05], ["Al", 16.06, -6.06, -6.0], ["Al", 18.06, -3.99, -5.96], ["Al", 9.99, -14.07, -3.98], ["Al", 12.02, -12.07, -4.07], ["Al", 14.02, -10.12, -4.09], ["Al", 16.1, -8.08, -4.0], ["Al", 18.08, -6.07, -3.96], ["Al", 10.09, -16.11, -1.91], ["Al", 12.08, -14.16, -2.09], ["Al", 14.01, -12.19, -2.05], ["Al", 16.15, -10.16, -2.01], ["Al", 18.05, -8.13, -1.88], ["Al", 16.1, -12.21, 0.0], ["Al", 18.1, -10.17, 0.03], ["Al", 20.14, -8.1, 0.09], ["Al", 6.02, -8.03, -10.03], ["Al", 8.09, -6.16, -10.09], ["Al", 9.82, -3.93, -9.96], ["Al", 5.98, -10.0, -7.96], ["Al", 8.08, -8.08, -7.98], ["Al", 10.04, -6.08, -8.02], ["Al", 11.98, -4.01, -8.07], ["Al", 14.05, -2.09, -8.06], ["Al", 16.07, 0.0, -8.03], ["Al", 5.99, -12.0, -5.92], ["Al", 7.92, -10.03, -5.93], ["Al", 12.06, -6.1, -6.02], ["Al", 14.02, -4.1, -6.03], ["Al", 15.96, -2.1, -6.08], ["Al", 7.94, -12.07, -3.92], ["Al", 9.88, -10.13, -3.91], ["Al", 12.17, -7.97, -3.92], ["Al", 14.14, -6.03, -3.98], ["Al", 16.12, -4.01, -3.95], ["Al", 8.08, -14.12, -1.91], ["Al", 10.12, -12.17, -1.9], ["Al", 11.99, -10.12, -2.04], ["Al", 14.16, -8.09, -1.99], ["Al", 16.08, -6.14, -1.9], ["Al", 18.06, -4.21, -1.85], ["Al", 8.13, -16.08, 0.09], ["Al", 10.52, -13.96, 0.22], ["Al", 14.04, -10.21, -0.3], ["Al", 18.05, -6.18, 0.13], ["Al", 16.26, -10.21, 2.2], ["Al", 18.1, -8.16, 2.05], ["Al", 3.99, -7.98, -8.02], ["Al", 6.16, -5.96, -8.09], ["Al", 6.0, -7.98, -6.02], ["Al", 8.1, -6.03, -6.02], ["Al", 10.11, -4.08, -6.03], ["Al", 12.03, -2.03, -6.0], ["Al", 14.12, -0.02, -5.95], ["Al", 8.06, -8.0, -4.03], ["Al", 10.08, -6.04, -4.0], ["Al", 12.09, -4.02, -3.99], ["Al", 14.1, -2.04, -4.01], ["Al", 6.02, -12.14, -1.92], ["Al", 8.06, -10.13, -1.89], ["Al", 10.1, -8.07, -1.98], ["Al", 12.12, -6.01, -1.97], ["Al", 14.15, -4.02, -1.97], ["Al", 16.2, -2.0, -1.95], ["Al", 8.12, -12.12, 0.06], ["Al", 10.13, -10.13, 0.05], ["Al", 12.11, -8.08, 0.04], ["Al", 14.12, -6.07, 0.07], ["Al", 16.1, -4.06, 0.07], ["Al", 8.17, -14.05, 2.01], ["Al", 10.04, -11.96, 2.15], ["Al", 12.07, -10.02, 2.13], ["Al", 14.04, -7.96, 2.14], ["Al", 16.11, -6.11, 2.07], ["Al", 18.12, -4.08, 2.07], ["Al", 14.15, -10.07, 4.12], ["Al", 16.13, -8.09, 4.09], ["Al", 18.11, -6.1, 4.1], ["Al", 4.11, -5.85, -6.16], ["Al", 6.14, -3.97, -6.1], ["Al", 8.01, -1.89, -6.03], ["Al", 4.07, -8.05, -4.0], ["Al", 6.05, -6.02, -4.01], ["Al", 8.09, -3.94, -4.0], ["Al", 10.03, -1.98, -3.96], ["Al", 12.1, 0.01, -3.97], ["Al", 14.1, 1.99, -4.0], ["Al", 6.26, -7.99, -1.89], ["Al", 8.13, -5.98, -1.98], ["Al", 10.08, -3.97, -2.0], ["Al", 12.12, -2.01, -1.99], ["Al", 14.21, -0.04, -2.02], ["Al", 6.04, -10.09, 0.07], ["Al", 8.16, -8.08, 0.07], ["Al", 10.16, -6.05, -0.02], ["Al", 12.15, -4.02, 0.01], ["Al", 14.21, -1.96, 0.03], ["Al", 6.06, -12.12, 2.07], ["Al", 8.06, -10.06, 2.06], ["Al", 10.12, -8.06, 2.07], ["Al", 12.1, -6.01, 2.05], ["Al", 14.11, -4.04, 2.07], ["Al", 16.14, -2.05, 2.04], ["Al", 8.07, -12.08, 4.1], ["Al", 10.04, -10.0, 4.12], ["Al", 12.06, -8.02, 4.12], ["Al", 14.11, -6.03, 4.13], ["Al", 16.12, -4.06, 4.07], ["Al", 14.09, -8.08, 6.09], ["Al", 16.11, -6.07, 6.15], ["Al", 18.13, -4.08, 6.11], ["Al", 6.06, -14.09, 4.07], ["Al", 4.06, -3.99, -4.06], ["Al", 6.05, -1.98, -4.06], ["Al", 8.03, 0.03, -4.02], ["Al", 4.1, -6.06, -2.02], ["Al", 6.13, -3.99, -2.06], ["Al", 10.07, 0.0, -2.01], ["Al", 12.05, 2.03, -1.99], ["Al", 14.05, 4.02, -1.96], ["Al", 4.09, -8.08, 0.03], ["Al", 6.1, -6.01, 0.06], ["Al", 8.08, -4.01, -0.01], ["Al", 10.1, -2.0, -0.03], ["Al", 12.14, 0.01, -0.02], ["Al", 14.14, 1.93, 0.02], ["Al", 6.12, -8.05, 2.08], ["Al", 8.22, -6.05, 1.97], ["Al", 10.14, -4.03, 1.96], ["Al", 12.13, -2.0, 1.97], ["Al", 14.14, -0.03, 2.05], ["Al", 6.06, -10.09, 4.07], ["Al", 8.04, -8.02, 4.05], ["Al", 10.08, -5.99, 4.06], ["Al", 12.1, -4.04, 4.05], ["Al", 14.13, -2.04, 4.07], ["Al", 16.09, 0.01, 4.09], ["Al", 6.05, -12.12, 6.11], ["Al", 8.01, -10.06, 6.05], ["Al", 10.04, -8.02, 6.05], ["Al", 12.01, -5.98, 6.05], ["Al", 14.11, -4.05, 6.11], ["Al", 16.11, -2.02, 6.07], ["Al", 12.07, -8.11, 8.09], ["Al", 13.96, -6.1, 8.06], ["Al", 16.17, -3.97, 8.07], ["Al", 2.05, -4.1, -2.09], ["Al", 4.03, -1.98, -2.07], ["Al", 5.94, 0.09, -2.15], ["Al", 4.06, -4.0, -0.15], ["Al", 5.98, -2.08, 0.01], ["Al", 8.19, 0.06, 0.06], ["Al", 10.1, 2.04, 0.02], ["Al", 12.15, 3.94, 0.14], ["Al", 4.15, -6.16, 2.15], ["Al", 5.93, -3.93, 2.0], ["Al", 8.06, -2.02, 1.98], ["Al", 10.1, 0.01, 2.05], ["Al", 12.11, 1.95, 2.07], ["Al", 4.04, -8.11, 4.11], ["Al", 6.0, -6.1, 4.22], ["Al", 10.15, -2.08, 3.93], ["Al", 12.11, -0.04, 4.05], ["Al", 6.03, -8.1, 6.12], ["Al", 8.03, -6.04, 6.08], ["Al", 12.06, -2.09, 6.05], ["Al", 6.05, -10.1, 8.13], ["Al", 8.03, -8.07, 8.07], ["Al", 10.05, -6.03, 7.99], ["Al", 2.0, -2.05, -0.01], ["Al", 4.03, -0.03, -0.04], ["Al", 6.07, 2.0, -0.03], ["Al", 1.9, -3.97, 2.11], ["Al", 3.94, -2.02, 2.01], ["Al", 6.07, -0.06, 1.98], ["Al", 3.98, -4.04, 4.05], ["Al", 3.96, -6.03, 6.12], ["Al", 4.05, -8.06, 8.12], ["Al", 18.07, -2.01, -12.04]]}, "notes_on_the_results": {"doubts": ["In the relaxation up to 13 of a cell's atoms on sites moved by over 0.6 Å, so many of its defects may have changed their form, and the name says only how they began."]}, "run_times": ["relaxations with the learned potential PET-MAD, and not DFT, 4 runs (208 atoms): 49 to 123 s each on 4 vCPUs (AMD EPYC).", "PBEsol relaxation, in VASP, 5 runs (208 atoms): 620 to 3,904 s each on 32 vCPUs (AMD EPYC, Intel Xeon).", "r²SCAN single point with optical matrix elements, in VASP, 6 runs (208 atoms): 812 to 2,504 s each on 32 vCPUs (AMD EPYC, Intel Xeon).", "PBEsol single point with optical matrix elements, in VASP, 6 runs (208 atoms): 321 to 962 s each on 32 vCPUs (AMD EPYC, Intel Xeon).", "LDA single point with optical matrix elements, in VASP, 6 runs (208 atoms): 353 to 1,138 s each on 32 vCPUs (AMD EPYC, Intel Xeon)."]}